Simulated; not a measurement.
{"formula": "Eu(SeO3)Cl", "space_group": "Pnma", "property": "dielectric response", "method": {"name": "r²SCAN finite displacements for the vibrations and the Born charges, by forces and Berry phases, and HSE06 perturbation theory for the electronic permittivity, at 0 K, in its magnetic order and averaged over that order's domains", "program": "dft", "known_error": "In our tests of this method on magnetic insulators in which HSE06 gave a value, most of them with a U, the electronic permittivity was typically 5% from the measured one (12 crystals, whose mean errors reached 10%), and the static one typically 7% (15, many measured at room temperature, whose mean errors reached 21%)."}, "notes": ["Perturbation theory here doesn't take r²SCAN with spin, so the electronic permittivity is HSE06's, on the same structure. In our tests HSE06's electronic permittivity was 5% below the measured one in MnO, but 20 and 51% above it in two compounds of Eu.", "The indices and the reflectance, at normal incidence, hold well below the gap and above the vibrations, and the polarisability is by Clausius and Mossotti's relation. A single permittivity is a mean over directions, and the single index and the reflectance follow from the mean electronic permittivity. The principal indices are listed lowest first, and the birefringence is their spread.", "Tensors have x along a and y in the plane of a and b, and a Born tensor is that of the atom at its site's listed position, with a row for each direction of the field. An element's sites are numbered in the structure's order.", "The listed frequencies are harmonic, at Γ and transverse, with each degenerate set given once. Stability away from Γ wasn't calculated.", "The remaining notes are on the crystal's structure and ground state.", "r²SCAN puts Eu's filled 4f levels too high, which narrows the gap of a compound of divalent Eu or closes it, and its volume can be 5% too small. It also binds trivalent Eu too weakly, by about 0.6 eV for each Eu atom beyond its usual error, in our test against measurement.", "Beside the open 4f shell of trivalent Ce, Eu or Yb, the gap in r²SCAN usually opens at the 4f levels, and was 4 to 8 times too narrow in our tests on five oxides.", "r²SCAN can choose the wrong magnetic order, or give one to a crystal that really has none."], "caution": "Some of these results are doubtful; see the notes after them.", "structure": {"cell": {"a": 7.311, "b": 7.104, "c": 8.96}, "sites": [["Eu", "4c", 0.1107, 0.25, 0.0402], ["Se", "4c", 0.2139, 0.25, 0.6345], ["Cl", "4c", 0.453, 0.25, 0.1794], ["O", "4c", 0.2567, 0.25, 0.8186], ["O", "8d", 0.1422, 0.5754, 0.0715]], "relaxed_in": "r²SCAN", "starting_structure": "a calculated one from the Materials Project"}, "values": {"static_permittivity": 8.9, "electronic_permittivity": 3.15, "ionic_permittivity": 5.75, "refractive_index": 1.78, "principal_refractive_indices": [1.724, 1.759, 1.841], "birefringence": 0.117, "reflectance_below_the_gap": 0.078, "electronic_polarisability_Å3_per_formula_unit": 11.6, "static_permittivity_tensor": [[7.71, 0, 0], [0, 9.19, 0], [0, 0, 9.81]], "electronic_permittivity_tensor": [[2.97, 0, 0], [0, 3.09, 0], [0, 0, 3.39]], "born_charges_e": [{"site": "Eu", "mean": 4.2, "tensor": [[3.8, 0, -0.36], [0, 4.31, 0], [0.09, 0, 4.48]]}, {"site": "Se", "mean": 3.16, "tensor": [[2.12, 0, -0.91], [0, 3.1, 0], [-0.32, 0, 4.26]]}, {"site": "Cl", "mean": -1.31, "tensor": [[-1.55, 0, -0.66], [0, -0.71, 0], [-0.73, 0, -1.68]]}, {"site": "O1", "mean": -1.98, "tensor": [[-0.91, 0, 1.19], [0, -0.72, 0], [-0.12, 0, -4.31]]}, {"site": "O2", "mean": -2.03, "tensor": [[-1.73, -0.16, -0.44], [-0.83, -2.99, -0.4], [-0.9, -0.66, -1.37]]}], "infrared_active_frequencies_cm-1": [55, 61, 78, 88, 104, 107, 135, 148, 150, 191, 196, 202, 207, 224, 230, 274, 329, 417, 424, 474, 489, 644, 698, 745, 832, 840], "permittivity_that_each_adds": [0.12, 0.22, 0.48, 0.72, 0.06, 0.02, 0.05, 0.4, 0.0, 0.51, 0.08, 1.24, 0.02, 0.2, 0.07, 0.33, 0.05, 0.1, 0.02, 0.15, 0.03, 0.41, 0.35, 0.04, 0.0, 0.06], "other_optical_frequencies_cm-1": [33, 52, 56, 57, 64, 68, 77, 84, 89, 99, 100, 107, 113, 121, 132, 139, 144, 163, 169, 176, 184, 184, 211, 216, 216, 230, 263, 269, 273, 316, 328, 329, 410, 426, 464, 480, 644, 685, 689, 718, 790, 843, 846], "highest_polar_longitudinal_frequency_cm-1": 891}, "ground_state": {"method": "r²SCAN", "program": "dft", "energy_above_hull_meV_per_atom": 0, "magnetic_order": "antiferromagnetic", "kind_of_order_is_decided_in_this_method": false}, "notes_on_the_results": {"notes": ["Of the 5.75 that the ions add to the mean permittivity, 1.24 comes from the vibration at 202 cm⁻¹ (kinetic energy 36% Eu, 31% O, 19% Se and 15% Cl), 0.72 from that at 88 cm⁻¹ (54% O and 35% Cl) and 0.51 from that at 191 cm⁻¹ (37% Eu, 33% Se and 24% O). The lowest vibration that adds 0.1 or more is at 55 cm⁻¹ (51% Cl and 46% O), and adds 0.12. The polar vibrations' mean frequency, weighted by what each adds and taken over inverse squares, is 126 cm⁻¹.", "The lowest optical vibration's kinetic energy is 35% Eu, 34% Se, 17% Cl and 14% O, and the highest one's 90% O.", "Where the gap without exact exchange is narrow or closed, as it is here, HSE06's electronic permittivity can be far off.", "The structure's symmetry forbids piezoelectricity.", "For comparison, the crystal was relaxed again and calculated wholly in PBEsol, with a U of 8.8 eV on Eu. Its volume there is 2.0% smaller. Its gap on the k-mesh is then 2.44 eV. That gives a mean electronic permittivity of 3.52 and a static one of 9.72, with the lowest vibration at 29 cm⁻¹. That relaxation, and any run in PBEsol with phonons or Berry phases, count in this record's times, but not in its values.", "The remaining notes are on the crystal's structure and ground state.", "Its Eu has a moment of about 6 μB, which marks it as trivalent, or nearly so. The real trivalent ion has no moment in its ground state, since its orbital moment, which is left out here, cancels its spin. r²SCAN also puts its one empty majority-spin 4f level at or just above the Fermi level, which closes any real gap or makes it far too narrow.", "The magnetic order is undecided, since the states that were compared may fill their orbitals differently.", "In its magnetic order, a distortion strains the crystal by up to 0.4% and shifts atoms by up to 0.03 Å, which is averaged out in the structure that is given."]}, "run_times": {"this_property": ["r²SCAN finite-difference Γ-point phonons with their ground state (48 atoms, 48 k-points, spin-polarised): 71 min on 16 vCPUs (AMD EPYC).", "r²SCAN single point with Berry-phase polarisation, 37 runs (48 atoms, 80 k-points, spin-polarised): 73 s to 6.8 min each on 16 vCPUs (AMD EPYC), summing to 2.8 h.", "HSE06 single point (48 atoms, 12 k-points, spin-polarised): 3.6 min on 16 vCPUs (AMD EPYC).", "HSE06 DFPT permittivity and Born charges with their ground state (48 atoms, 12 k-points, further k-points of its own for the field's response, spin-polarised): 33 min on 32 vCPUs (AMD EPYC).", "PBEsol+U single point, 3 runs (48 atoms, spin-polarised): from 21 s (12 k-points) to 47 s (48 k-points) on 16 vCPUs (AMD EPYC), summing to 1.8 min.", "PBEsol+U search for the lowest filling of the orbitals (48 atoms, 4 k-points, spin-polarised, light settings): 3.4 min on 16 vCPUs (AMD EPYC).", "PBEsol+U relaxation (48 atoms, 12 k-points, spin-polarised, 7 steps): 47 s on 16 vCPUs (AMD EPYC).", "PBEsol+U single point with band energies, 3 runs (48 atoms, 48 k-points, spin-polarised): from 41 s (bands at 11 k-points) to 98 s (bands at 56 k-points) on 16 vCPUs (AMD EPYC), summing to 3.4 min.", "PBEsol+U DFPT Γ-point phonons, permittivity and Born charges with their ground state (48 atoms, 16 k-points, 16-point k-mesh for the field's response in a reduced basis, spin-polarised): 6.7 h on 32 vCPUs (AMD EPYC).", "Together these used 298 vCPU-hours."]}}